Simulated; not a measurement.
{"formula": "Y6Ir2O", "space_group": "P2_1/c", "property": "relaxed structure and formation energy", "method": {"name": "r²SCAN", "program": "dft", "known_error": "On alloys and other crystals with few anions or none in our tests, it missed measured formation enthalpies by 0.05 eV per atom and volumes by 1.5% on average. Its competing phases and elements may have used one too. Put on one zero, their energies agreed within 0.13 meV per atom in nine of ten, but about one magnetic run in fifty ended in another state."}, "notes": ["A learned potential took the relaxation's first steps, and DFT finished it. No distortion of lower symmetry was looked for, except any that an order of spins or orbitals brings, so the crystal may be unstable against one.", "The values with spin–orbit coupling rest on a further run, with no atom moved and the spins started along c. All the others leave it out.", "The hull is built from a list of measured and predicted phases of these elements, in the same method. Most of those were relaxed by a learned potential and then loosely by DFT, which in a few left the potential's cell as it was.", "In our tests the cohesive energies of 22 transition metals missed by 0.4 eV per atom on average, and a compound carries its elements' errors in proportion.", "The states at the Fermi level are averaged over about 0.1 eV.", "A label such as Y1 counts that element's sites, in the structure's order.", "The formation energy is relative to hcp Y (ferromagnetic in r²SCAN, unlike the real metal; the moments lower it by about 40 meV per atom), fcc Ir and O₂ molecules.", "Our list of phases has no other structure of this formula, so none was compared."], "caution": "Some of these results are doubtful; see the notes after them.", "structure": {"cell": {"a": 6.406, "b": 7.088, "c": 11.202, "beta": 123.46}, "sites": [["Y", "4e", 0.1252, 0.0385, 0.2447], ["Y", "4e", 0.2386, 0.6832, 0.0627], ["Y", "4e", 0.372, 0.172, 0.0596], ["Ir", "4e", 0.2936, 0.104, 0.7548], ["O", "2a", 0, 0, 0]], "relaxed_in": "r²SCAN", "before_relaxation": {"source": "a calculated one from the Alexandria database", "space_group": "P2_1/c", "cell": {"a": 6.414, "b": 7.142, "c": 11.21, "beta": 123.36}, "sites": [["Y", "4e", 0.1244, 0.0363, 0.2452], ["Y", "4e", 0.2364, 0.6834, 0.062], ["Y", "4e", 0.3737, 0.1728, 0.0593], ["Ir", "4e", 0.2954, 0.1054, 0.7541], ["O", "2a", 0, 0, 0]]}}, "values": {"formation_energy_eV_per_atom": -1.222, "energy_above_hull_meV_per_atom": 28, "cohesive_energy_eV_per_atom": 5.87, "band_gap_eV": 0.0, "states_at_fermi_level_per_eV_per_atom": 0.76, "unenhanced_sommerfeld_coefficient_mJ_per_K2_per_mol_of_atoms": 1.79, "density_g_per_cm3": 7.31, "volume_Å3_per_atom": 23.57, "magnetic_order": "ferromagnetic", "kind_of_order_is_decided_in_this_method": false, "net_moment_μB_per_formula_unit": 0.32, "formation_energy_with_spin_orbit_eV_per_atom": -1.218, "band_gap_with_spin_orbit_eV": 0.0, "states_at_fermi_level_with_spin_orbit_per_eV_per_atom": 0.73, "dimensions_of_bonding": 3, "is_polar": false, "nearest_neighbours_Å": {"Y–O": 2.41, "Y–Ir": 2.73}, "neighbours": {"Y1": "1 O at 2.41 Å, 2 Ir at 2.73 and 2.87 Å and 7 Y at 3.36 to 3.61 Å", "Y2": "1 O at 2.59 Å, 3 Ir (1 at 2.84, 1 at 2.95 and 1 at 3.35 Å) and 10 Y at 3.51 to 3.73 Å", "Y3": "1 O at 2.42 Å, 3 Ir (1 at 2.80, 1 at 2.96 and 1 at 3.20 Å) and 8 Y at 3.36 to 3.61 Å", "Ir": "8 Y at 2.73 to 3.35 Å", "O": "6 Y (2 at 2.41, 2 at 2.42 and 2 at 2.59 Å) [OY₆ octahedron]"}, "lowest_mixture_of_other_formulas": [{"formula": "Y5Ir2", "space_group": "C2/c", "share_of_atoms": 0.778, "formation_energy_eV_per_atom": -0.685, "structure_is_from": "the Materials Project"}, {"formula": "Y2O3", "space_group": "Ia-3", "share_of_atoms": 0.185, "formation_energy_eV_per_atom": -3.871, "structure_is_from": "the Materials Project"}, {"formula": "Y", "share_of_atoms": 0.037}], "energy_above_that_mixture_meV_per_atom": 28}, "notes_on_the_results": {"notes": ["The relaxed crystal is itself among the listed phases, one from Alexandria.", "The magnetic order is undecided, since a rougher run with opposed spins, which are slight within the atomic spheres, ended near or below parallel spins and wasn't followed up. DFT often gives a metal weak moments that the real one lacks, so this one's may not be real."]}, "run_times": {"relaxation_and_ground_state": ["The learned potential PET-MAD, first guess at the structure, which DFT may not use (18 atoms): 22 s on 4 vCPUs (Intel Xeon).", "r²SCAN single point, 3 runs (18 atoms, spin-polarised): from 3 s (24 k-points) to 4 s (90 k-points, light settings) on one H100 GPU, summing to 11 s.", "r²SCAN single point, 5 runs (18 atoms, 90 k-points, light settings): from 43 s to 6.9 min (spin-polarised) on 4 vCPUs, summing to 15 min.", "r²SCAN single point, 4 runs (18 atoms, spin-polarised): from 27 s to 2.0 min (both of those: 90 k-points, light settings) on 16 vCPUs, summing to 4.2 min.", "r²SCAN relaxation (18 atoms, 96 k-points, spin-polarised, 7 steps): 8 s on one H100 GPU.", "r²SCAN single point with band energies (18 atoms, 240 k-points, bands at 171 k-points, spin-polarised): 94 s on 16 vCPUs (AMD EPYC).", "r²SCAN single point with density of states (18 atoms, 54 k-points, 432-point k-mesh for the density of states, spin-polarised): 4 s on one H100 GPU.", "r²SCAN+SOC single point with density of states (18 atoms, 54 k-points, 432-point k-mesh for the density of states): 7.6 min on 16 vCPUs (AMD EPYC).", "Together these used 4.6 vCPU-hours and 23 s of an H100."]}}